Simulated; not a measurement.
{"series": "Binding of H₂PO₄⁻, to give Co(II) with n × phosphate, at a net charge of +2 − n", "what_changes": "the number of ligands, n", "about": "These values are gathered from the members' own records, and the series may have further members that aren't given here. A pair of members is compared in the methods that have both. The methods disagree on it if two put it in opposite orders, each by more than any stated margin, and it's otherwise too close to tell if one is within that margin. Signs are counted likewise. A percentage is null where the mean size is within the margin. Agreement between methods doesn't show that they're right.", "quantities": [{"quantity": "log₁₀ K of binding, with 12 outer waters", "methods_and_checks": ["Single points in def2-TZVPD and SMD water, with any CCSD(T) in a local approximation (DLPNO) and near its basis limit, on B3LYP-D4's structures and vibrations of the lowest forms that a learned potential proposed, at 25 °C. Any CCSD(T) has ωB97M-V's outer waters. All methods share their arrangements, which scatter by about 6 kJ/mol a solute, so small differences between members may be chance. Against 553 binding constants that were measured, or follow from measured constants, ωB97M-V's values with 12 outer waters were 2.5 powers of ten off on average (50% of their mean size), with a mean error of +1.8. The other methods' average misses were: PBE0-D3(BJ) 3.3, r²SCAN-D4 2.9, CCSD(T) 2.5 (on 131). Between like-charged cases that differ only in the ion or the ligand, the 2741 changes were off by 67% of their measured mean size, and 92% of the 1754 of a power of ten or more had the right sign. Within one oxidation state, the 2708 changes were off by 67% of their measured mean size, and 92% of the 1736 of a power of ten or more had the right sign. The check of ωB97M-V, whose marks were 2 powers of ten, 50% and 85%, was missed."], "members": [{"member": "n = 1", "note": "[Co(H₂O)₆]²⁺ + H₂PO₄⁻ ⇌ [Co(H₂PO₄)(H₂O)₅]⁺ + H₂O.", "ωB97M-V": 1.9, "PBE0-D3(BJ)": 2.6, "r²SCAN-D4": 2.0}, {"member": "n = 2", "note": "[Co(H₂PO₄)(H₂O)₅]⁺ + H₂PO₄⁻ ⇌ [Co(H₂PO₄)₂(H₂O)₄] + H₂O.", "ωB97M-V": 1.5, "PBE0-D3(BJ)": 1.6, "r²SCAN-D4": 0.9}, {"member": "n = 3", "note": "[Co(H₂PO₄)₂(H₂O)₄] + H₂PO₄⁻ ⇌ [Co(H₂PO₄)₃(H₂O)₃]⁻ + H₂O.", "ωB97M-V": -1.2, "PBE0-D3(BJ)": -1.3, "r²SCAN-D4": -2.4}], "agreement": {"margin": 0.5, "all methods": {"on_each_member's_sign": {"agree": 3, "disagree": 0}, "on_each_pair's_order": {"agree": 2, "disagree": 0, "too_close_to_tell": 1}}, "PBE0-D3(BJ) against ωB97M-V": {"on_each_member's_sign": {"agree": 3, "disagree": 0}, "on_each_pair's_order": {"agree": 2, "disagree": 0, "too_close_to_tell": 1}, "mean_difference": 0.233, "mean_absolute_difference_as_percent_of_the_mean_size": 19.6, "mean_absolute_difference_in_changes_between_members_as_percent_of_their_mean_size": 25.8}, "r²SCAN-D4 against ωB97M-V": {"on_each_member's_sign": {"agree": 3, "disagree": 0}, "on_each_pair's_order": {"agree": 2, "disagree": 0, "too_close_to_tell": 1}, "mean_difference": -0.567, "mean_absolute_difference_as_percent_of_the_mean_size": 41.3, "mean_absolute_difference_in_changes_between_members_as_percent_of_their_mean_size": 41.9}}}, {"quantity": "log₁₀ K of binding, with no outer waters", "methods_and_checks": ["Single points in def2-TZVPD and SMD water, with any CCSD(T) in a local approximation (DLPNO) and near its basis limit, on B3LYP-D4's structures and vibrations of the lowest forms that a learned potential proposed, at 25 °C. Each species' form was chosen by ωB97M-V, allowing for outer waters, and so needn't be its lowest without them, or in another method. Against 553 binding constants that were measured, or follow from measured constants, ωB97M-V's values with no outer waters were 9.3 powers of ten off on average (185% of their mean size), with a mean error of +9.3. The other methods' average misses were: PBE0-D3(BJ) 10.0, r²SCAN-D4 10.1, LC-ωPBE-D3(BJ) 10.4, CCSD(T) 9.1 (on 188). Between like-charged cases that differ only in the ion or the ligand, the 2741 changes were off by 121% of their measured mean size, and 93% of the 1754 of a power of ten or more had the right sign. Within one oxidation state, the 2708 changes were off by 120% of their measured mean size, and 93% of the 1736 of a power of ten or more had the right sign. The check of ωB97M-V, whose marks were 2 powers of ten, 50% and 85%, was missed."], "members": [{"member": "n = 1", "note": "[Co(H₂O)₆]²⁺ + H₂PO₄⁻ ⇌ [Co(H₂PO₄)(H₂O)₅]⁺ + H₂O.", "ωB97M-V": 4.9, "PBE0-D3(BJ)": 5.3, "r²SCAN-D4": 5.4, "LC-ωPBE-D3(BJ)": 5.0}, {"member": "n = 2", "note": "[Co(H₂PO₄)(H₂O)₅]⁺ + H₂PO₄⁻ ⇌ [Co(H₂PO₄)₂(H₂O)₄] + H₂O.", "ωB97M-V": 7.4, "PBE0-D3(BJ)": 7.7, "r²SCAN-D4": 8.2, "LC-ωPBE-D3(BJ)": 7.8}, {"member": "n = 3", "note": "[Co(H₂PO₄)₂(H₂O)₄] + H₂PO₄⁻ ⇌ [Co(H₂PO₄)₃(H₂O)₃]⁻ + H₂O.", "ωB97M-V": 4.2, "PBE0-D3(BJ)": 4.6, "r²SCAN-D4": 4.7, "LC-ωPBE-D3(BJ)": 4.6}], "agreement": {"margin": 0.5, "all methods": {"on_each_member's_sign": {"agree": 3, "disagree": 0}, "on_each_pair's_order": {"agree": 2, "disagree": 0, "too_close_to_tell": 1}}, "PBE0-D3(BJ) against ωB97M-V": {"on_each_member's_sign": {"agree": 3, "disagree": 0}, "on_each_pair's_order": {"agree": 3, "disagree": 0}, "mean_difference": 0.367, "mean_absolute_difference_as_percent_of_the_mean_size": 6.7, "mean_absolute_difference_in_changes_between_members_as_percent_of_their_mean_size": 3.1}, "r²SCAN-D4 against ωB97M-V": {"on_each_member's_sign": {"agree": 3, "disagree": 0}, "on_each_pair's_order": {"agree": 3, "disagree": 0}, "mean_difference": 0.6, "mean_absolute_difference_as_percent_of_the_mean_size": 10.9, "mean_absolute_difference_in_changes_between_members_as_percent_of_their_mean_size": 9.4}, "LC-ωPBE-D3(BJ) against ωB97M-V": {"on_each_member's_sign": {"agree": 3, "disagree": 0}, "on_each_pair's_order": {"agree": 2, "disagree": 0, "too_close_to_tell": 1}, "mean_difference": 0.3, "mean_absolute_difference_as_percent_of_the_mean_size": 5.5, "mean_absolute_difference_in_changes_between_members_as_percent_of_their_mean_size": 9.4}}}, {"quantity": "the product's shortest bond from the centre to that ligand, in Å", "methods_and_checks": ["B3LYP-D4 in C-PCM water, with no outer waters. Each species' form was chosen by ωB97M-V, allowing for outer waters, and so needn't be its lowest without them, or in another method."], "members": [{"member": "n = 1", "note": "In [Co(H₂PO₄)(H₂O)₅]⁺.", "B3LYP-D4": 2.074}, {"member": "n = 2", "note": "In [Co(H₂PO₄)₂(H₂O)₄].", "B3LYP-D4": 2.093}, {"member": "n = 3", "note": "In [Co(H₂PO₄)₃(H₂O)₃]⁻.", "B3LYP-D4": 2.053}]}]}